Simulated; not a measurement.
{"formula": "CsNa2Cu2Cl6", "space_group": "P-1", "property": "magnetic ground state among collinear orders", "method": {"name": "r²SCAN+rVV10", "program": "dft", "known_error": "On oxides and halides that come out as metals without a U in our tests, it told rightly whether a magnet has a net moment or is an antiferromagnet in 25 of 44, and gave moments to 32 of 38 that have no magnetic order. Its competing phases and elements may have used any of our builds. Put on one zero, their energies agreed within 0.13 meV per atom in nine of ten, but about one magnetic run in fifty ended in another state."}, "notes": ["The moments are spins alone, and a site's is that within a sphere whose radius is about 0.4 of its atom's shortest bond.", "A label such as Cl1 counts that element's sites, in the structure's order.", "r²SCAN binds monovalent Cu in halides too weakly against divalent Cu and the metal, by 0.3 to 0.5 eV for each Cu atom in our tests against measurement. So it makes the real CuCl, CuBr and CuI unstable, and halides with less Cu too stable.", "Without a U, r²SCAN+rVV10 can turn an insulating oxide or halide with moments into a metal.", "r²SCAN+rVV10 can give a metal moments that are too large, or that the real one lacks, and can choose the wrong order."], "caution": "Some of these results are doubtful; see the notes after them.", "structure": {"cell": {"a": 7.165, "b": 7.604, "c": 7.869, "alpha": 115.69, "beta": 120.01, "gamma": 99.41}, "sites": [["Cs", "1a", 0, 0, 0], ["Na", "2i", 0.325, 0.9569, 0.6387], ["Cu", "2i", 0.4203, 0.4987, 0.7896], ["Cl", "2i", 0.1776, 0.2578, 0.8011], ["Cl", "2i", 0.2689, 0.7305, 0.8163], ["Cl", "2i", 0.5154, 0.2759, 0.5902]], "relaxed_in": "r²SCAN+rVV10", "starting_structure": "a calculated one from the Alexandria database"}, "values": {"magnetic_order": "ferromagnetic", "kind_of_order_is_decided_in_this_method": false, "net_moment_μB_per_formula_unit": 1.0, "magnetisation_T": 0.04, "site_moments_μB": {"Cu": 0.35, "Cl1": 0.06}, "spin_polarisation_at_fermi_level_percent": -100, "whole_band_gap_of_the_insulating_spin_eV": 4.09, "list_of_orders": [{"order": "parallel spins", "energy_meV_per_magnetic_atom": 0}, {"order": "spins opposed in none of the Cu–Cu pairs at 2.90 Å, none at 5.23 Å, none at 5.45 Å and all at 6.47 Å", "energy_meV_per_magnetic_atom": 0.8}, {"order": "spins opposed in none of the Cu–Cu pairs at 2.90 Å, all at 5.23 Å, none at 5.45 Å and none at 6.47 Å", "energy_meV_per_magnetic_atom": 1.5}, {"order": "spins opposed in none of the Cu–Cu pairs at 2.90 Å, all at 5.23 Å, none at 5.45 Å and all at 6.47 Å", "energy_meV_per_magnetic_atom": 1.5}, {"order": "spins opposed in all of the Cu–Cu pairs at 2.90 Å, none at 5.23 Å, none at 5.45 Å and all at 6.47 Å", "energy_meV_per_magnetic_atom": 21}]}, "ground_state": {"method": "r²SCAN+rVV10", "program": "dft", "energy_above_hull_meV_per_atom": 93}, "notes_on_the_results": {"notes": ["By their coarse meshes of k-points, the list's energies can be several meV off.", "The polarisation is averaged over about 0.1 eV, and is negative since it favours the minority spin.", "The crystal's relaxation moved far from the starting structure.", "The magnetic order is undecided, since the lowest states are too close to rank with confidence. One of them has opposed spins and no net moment, and the values are for another.", "This is the lowest state found from 23 collinear starts. The list's distances and energies, per Cu, are from rougher runs with fewer k-points, on the structure relaxed from parallel spins. With the full k-points, and relaxed only where that promised a gain, the best other state lies 0.8 meV per Cu higher. The list leaves out further states, from +1.6 up.", "The ground state's Fermi level lies about 0.1 eV below a gap of about 3.3 eV, with 1 hole between them for every 11 atoms. It is a half-metal, with its gap in the majority spin."]}}